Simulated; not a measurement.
{"formula": "InVO4", "space_group": "Cmcm", "property": "the gap and the moments in HISS, a hybrid with two range separations", "method": {"name": "a middle-range hybrid, starting from the crystal as relaxed in r²SCAN", "program": "dft", "run_in": "HISS", "in_general": "HISS has exact exchange only at middle range (Lucero et al., 2012). Spin–orbit coupling and zero-point motion are left out. Allowing for those, in our tests it usually beat HSE06 in main-group semiconductors above 1.5 eV (tetrahedral ones mostly within 0.3), copper and silver halides, and wide-gap ionic crystals, though there it stays too narrow. Narrower gaps were too wide, and transition-metal oxides' by up to 3 eV. The DFT code gives the levels and the moments, and our own scripts find the band edges among them.", "caveats": ["The authors of HISS fitted its three parameters partly to the band gaps of a small set of solids, and this crystal may have been among them."]}, "notes": ["The DFT code calculated the crystal as relaxed in r²SCAN, with no atom moved, in HISS, which has exact exchange only at middle range, on PBE: at most 36%, where two electrons are 0.8 Å apart, and none where they meet or are far apart."], "structure": {"cell": {"a": 5.745, "b": 8.523, "c": 6.645}, "sites": [["In", "4a", 0, 0, 0], ["V", "4c", 0, 0.3599, 0.25], ["O", "8f", 0, 0.248, 0.0458], ["O", "8g", 0.2431, 0.9752, 0.25]], "relaxed_in": "r²SCAN", "starting_structure": "a measured one from the Crystallography Open Database"}, "values": {"band_gap_by_HISS_in_eV": 5.48, "excess_of_the_least_direct_gap_over_the_band_gap_by_HISS_in_eV": 0}, "notes_on_the_results": {"notes": ["Band gap (HISS): 5.48 eV, direct, at the zone-boundary point k = (0, 1, 0). r²SCAN's own gap is 3.60 eV, and direct. Here k is in the reciprocal axes of the conventional cell."]}, "run_times": {"this_calculation": ["HISS single point with band energies (12 atoms, 45 k-points, bands at 5 k-points): 36 s on 16 vCPUs (AMD EPYC)."]}}